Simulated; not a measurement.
{"formula": "CaPt5Sb", "space_group": "R-3", "property": "orbital make-up of the electronic states", "method": {"name": "r²SCAN, with Löwdin's projections of the states", "program": "our DFT code", "known_error": "In our tests on 61 crystals, our DFT code and VASP agreed within 0.05 eV on a centre and 1 point on a share nine times in ten, but another choice of orbitals often changes a share by 10 to 60% of itself, and typically moves a centre by 0.1 eV, or by 0.3 for an early metal's d and 0.7 for a metal's p."}, "notes": ["Our DFT code projects the states on free atoms' orbitals, made orthogonal by Löwdin's method, and our own script averages over energy, so counts and shares are approximate.", "A shell's centre is the mean energy of the middle 80% of its filled states, over all its element's atoms, and its marks are the means around their 10% and 90% points. Its count includes its share of the bonds, so a formally empty shell has one too.", "Energies are from the Fermi level, and states are counted down to −12 eV, or −17 for Sb 5s and Sb 5p. A shell may have gaps between its marks, so its centre is a mean and needn't be a level. Weight in a distant band can pull a mark far out, and the centre too.", "Densities of states are of both spins, and are converged to about 5%, except beside narrow peaks and in dips. Those at the Fermi level are averaged over about 0.1 eV, so beside a steep edge they take in its tail.", "The rest of the states lies in shells that aren't named, such as most elements' outer s, or in no orbital, as between the atoms. Most metals' empty p shells aren't projected on, so their neighbours' counts and shares take in part of that weight.", "The empty d shell of Ca is projected on for the shares, and not for the counts.", "The d shell of Ca is wide enough to take in part of the neighbours' states, so its weight at the Fermi level can be too high.", "These states are calculated without spin–orbit coupling, which would split Pt 5d and Sb 5p."], "values": {"filled_shells": {"Pt 5d": {"electrons_per_atom": 9.1, "centre_eV": -3.24, "lower_mark_eV": -5.7, "upper_mark_eV": -1.0}, "Sb 5s": {"electrons_per_atom": 1.7, "centre_eV": -10.12, "lower_mark_eV": -11.4, "upper_mark_eV": -2.3}, "Sb 5p": {"electrons_per_atom": 3.2, "centre_eV": -4.73, "lower_mark_eV": -6.9, "upper_mark_eV": -1.2}}, "states_at_the_fermi_level_per_eV_per_atom": 0.74, "mean_states_per_eV_per_atom_in_ranges_from_the_fermi_level": {"−1.5 to 0 eV": 0.89, "−0.3 to 0 eV": 0.68, "0 to 0.3 eV": 0.53, "0 to 1.5 eV": 0.38}, "shares_at_the_fermi_level_percent": {"Pt 5d": 77, "Sb 5p": 8, "Ca 3d": 3, "Sb 5s": 1, "the rest": 12}, "states_at_the_fermi_level_per_eV_per_atom_of_its_element": {"Ca 3d": 0.16, "Pt 5d": 0.79, "Sb 5s": 0.061, "Sb 5p": 0.39}}, "structure": {"cell": {"a": 5.364, "c": 30.865}, "sites": [["Ca", "3a", 0, 0, 0], ["Ca", "3b", 0, 0, 0.5], ["Pt", "6c", 0, 0, 0.1659], ["Pt", "6c", 0, 0, 0.3123], ["Pt", "18f", 0.0021, 0.4468, 0.5727], ["Sb", "6c", 0, 0, 0.3943]], "relaxed_in": "r²SCAN", "starting_structure": "a calculated one, made by putting other elements into a structure from the Materials Project or the Crystallography Open Database and relaxing it with the learned potential PET-OMat"}, "ground_state": {"method": "r²SCAN", "program": "our DFT code", "energy_above_hull_meV_per_atom": 30, "magnetic_order": "none"}, "notes_on_the_results": {"notes": ["Within 1.5 eV of the Fermi level the density of states, per eV and atom and averaged over about 0.1 eV, is highest (1.31) at the lower end of that range. Within 1.5 eV of the Fermi level it is lowest (0.27) at +0.60 eV."]}, "run_times": {"this_property": ["Our DFT code, r²SCAN single point with density of states, 2 runs (14 atoms, 8×8×8 k-mesh, 14×14×14 k-mesh for the density of states): 82 s to 2.1 min each on 16 vCPUs.", "Of these, the runs added for the analysis of the shells (methods run: r²SCAN) used 33 vCPU-minutes.", "Of these, the runs added for the analysis of the Fermi level (methods run: r²SCAN) used 22 vCPU-minutes.", "A calculation may also rest on runs that weren't added for it."]}}